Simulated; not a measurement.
{"formula": "Ba2PtP3", "space_group": "P2_1/c", "property": "band gap", "method": {"name": "HSE06, without phonons or spin–orbit coupling, but for the values that name the coupling", "program": "dft", "known_error": "In our tests HSE06 closed several narrow gaps, of up to 0.3 eV, and an optical one of 0.75 eV. A zero can also be false where the real crystal has a lower symmetry."}, "structure": {"cell": {"a": 6.476, "b": 7.157, "c": 12.878, "beta": 91.15}, "sites": [["Ba", "4e", 0.1202, 0.2459, 0.1631], ["Ba", "4e", 0.3314, 0.7481, 0.5601], ["Pt", "4e", 0.3843, 0.6031, 0.3067], ["P", "4e", 0.1862, 0.1064, 0.9036], ["P", "4e", 0.19, 0.0903, 0.404], ["P", "4e", 0.4064, 0.5752, 0.8036]], "relaxed_in": "r²SCAN+rVV10", "starting_structure": "a guess, made by putting other elements into another crystal's structure, and relaxing or resizing it with learned potentials"}, "values": {"band_gap_eV": 0.0, "band_gap_with_spin_orbit_eV": 0.0}, "ground_state": {"method": "r²SCAN+rVV10", "program": "dft", "energy_above_hull_meV_per_atom": 13, "band_gap_eV": 0.0, "band_gap_with_spin_orbit_eV": 0.0, "magnetic_order": "none"}, "notes_on_the_results": {"notes": ["When HSE06 is made self-consistent with spin–orbit coupling, there is still no gap."]}, "run_times": {"this_property": ["HSE06 single point with band energies (24 atoms, 36 k-points, bands at 15 k-points): 85 s on 32 vCPUs (Intel Xeon).", "r²SCAN+SOC single point with band energies (24 atoms, 48 k-points, with a search for the band edges over many further k-points): 79 s on 16 vCPUs (Intel Xeon).", "HSE06+SOC single point with band energies (24 atoms, 36 k-points, bands at 4 k-points): 36 min on 8 vCPUs (Intel Xeon).", "r²SCAN single point (24 atoms, 18 k-points): 36 s on 4 vCPUs (Intel Xeon).", "r²SCAN single point (24 atoms, 144 k-points): 13 s on 16 vCPUs (AMD EPYC).", "r²SCAN single point with band energies (24 atoms, 72 k-points, bands at 136 k-points): 86 s on 16 vCPUs (Intel Xeon).", "Together these used 6.4 vCPU-hours."]}}